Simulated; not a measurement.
{"formula": "Na2OsO5(O2)", "space_group": "P2_1", "property": "magnetic ground state among collinear orders", "method": {"name": "r²SCAN", "program": "dft", "known_error": "On insulators without a U in our tests, it told rightly whether a magnet has a net moment or is an antiferromagnet in 124 of 135, missed measured ordered moments by 0.4 μB on average, and gave an order to 9 of 22 that really have none. Its competing phases and elements may have used any of our builds. Put on one zero, their energies agreed within 0.13 meV per atom in nine of ten, but about one magnetic run in fifty ended in another state."}, "notes": ["The moments are spins alone, and a site's is that within a sphere whose radius is about 0.4 of its atom's shortest bond.", "A label such as O5 counts that element's sites, in the structure's order.", "The values with spin–orbit coupling rest on a further run, with no atom moved and the spins started along c. All the others leave it out.", "Where the moments lie on non-metals, the gap in r²SCAN can be far narrower than a hybrid functional's."], "caution": "Some of these results are doubtful; see the notes after them.", "structure": {"cell": {"a": 6.102, "b": 8.458, "c": 6.391, "beta": 88.32}, "sites": [["Na", "2a", 0.055, 0, 0.328], ["Na", "2a", 0.2443, 0.3673, 0.188], ["Os", "2a", 0.2507, 0.1485, 0.7558], ["O", "2a", 0.0602, 0.9981, 0.6913], ["O", "2a", 0.198, 0.1036, 0.0269], ["O", "2a", 0.2093, 0.3512, 0.8259], ["O", "2a", 0.2398, 0.212, 0.4873], ["O", "2a", 0.283, 0.6842, 0.6672], ["O", "2a", 0.358, 0.7241, 0.8314], ["O", "2a", 0.4788, 0.586, 0.2538]], "relaxed_in": "r²SCAN", "starting_structure": "a calculated one from the Alexandria database"}, "values": {"magnetic_order": "ferromagnetic", "kind_of_order_is_decided_in_this_method": false, "net_moment_μB_per_formula_unit": 2.0, "magnetisation_T": 0.14, "site_moments_μB": {"O5": 0.57, "O6": 0.57}, "with_spin_orbit": {"sizes_of_spin_moments_μB": {"O": {"from": 0.0, "to": 0.57}}, "net_spin_moment_μB_per_formula_unit": 2.0}, "without_it_on_the_same_k_points": {"sizes_of_spin_moments_μB": {"O": {"from": 0.0, "to": 0.57}}, "net_spin_moment_μB_per_formula_unit": 2.0}}, "ground_state": {"method": "r²SCAN", "program": "dft", "energy_above_hull_meV_per_atom": 33}, "notes_on_the_results": {"notes": ["The lowest orders that were compared lie within 1 meV per magnetic atom of each other, so in this method the crystal would order only below about 10 K, if at all, unless other pairs of spins couple more strongly.", "Learned potentials relaxed some other structures of this formula and put them higher, and DFT didn't calculate them, so one may still be lower.", "The magnetic order is undecided, since the lowest states are too close to rank with confidence. One of them has opposed spins and no net moment, and the values are for another.", "This is the lowest state found from 11 collinear starts. The gap depends on the order: in r²SCAN and on the same k-points, another state, with opposed spins and no net moment, has a gap that is 0.05 eV wider."]}}